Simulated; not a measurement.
{"formula": "SiP2", "space_group": "Pa-3", "property": "relaxed structure and ground state", "method": {"name": "B3LYP", "program": "dft", "in_general": "The crystal is relaxed with density functional theory in a plane-wave PAW code, using B3LYP, a hybrid functional that was fitted to molecules, with a fifth of exact exchange, with spin. DFT starts from a learned potential's guess (PET-MAD or PET-OMat) where that lies near the starting structure, and from the starting structure too where the guess goes far. A few collinear magnetic orders are tried wherever a moment survives, and the relaxation keeps the starting symmetry unless such an order lowers it. All this is at 0 K, for perfectly ordered crystals, without zero-point energy, spin–orbit coupling, a Hubbard U or long-range dispersion forces. Here r²SCAN relaxes each crystal first and searches its magnetic orders. B3LYP then relaxes it again on a coarser k-mesh, and its energy is corrected to the usual mesh by the change that r²SCAN shows between the two. In HSE06, where we tested it, that leaves an error of about 2 meV per atom in an insulator, and up to 20 in a metal. Where both functionals give a crystal no moments and a gap of over 0.15 eV, and r²SCAN shows that the coarser mesh displaces its structure, that is corrected in the same way."}, "notes": ["B3LYP began from r²SCAN's result, and ran on a coarser k-mesh. Its energy is corrected to the usual mesh by the change that r²SCAN shows between the two, which in a metal leaves it uncertain by 5 to 20 meV per atom."], "caution": "Some of these results are doubtful; see the notes after them.", "values": {"volume_Å3_per_atom": 16.14, "density_g_per_cm3": 3.09, "formation_energy_eV_per_atom": 0.034, "magnetic_order": "none"}, "structure": {"cell": {"a": 5.786}, "sites": [["Si", "4a", 0, 0, 0], ["P", "8c", 0.3921, 0.3921, 0.3921]], "relaxed_in": "B3LYP", "starting_structure": "a measured one from the Crystallography Open Database", "before_relaxation": {"space_group": "Pa-3", "cell": {"a": 5.691}, "sites": [["Si", "4a", 0, 0, 0], ["P", "8c", 0.3906, 0.3906, 0.3906]]}}, "measured": ["Measured at an unlisted temperature: a = 5.691 Å (Zeitschrift für Kristallographie 167, 1, 1984; COD 8104412). The relaxed volume is 5.1% larger. In the measured cell, the relaxed fractional coordinates put every atom within 0.02 Å of its measured place."], "notes_on_the_results": {"notes": ["Relaxed SiP₂: space group Pa-3, 12 atoms in the primitive cell, 16.14 Å³ per atom, 3.09 g/cm³", "Neighbours: Si has 6 P at 2.43 Å [SiP₆ octahedron, angles 86 to 94°]. P has 1 P at 2.16 Å and 3 Si at 2.43 Å.", "Formation energy: 0.034 eV per atom, from Si (space group Fd-3m) and black P (space group Cmce; measured enthalpies start from red P or else from white P, which lies higher).", "Magnetism: no moments.", "r²SCAN had relaxed the crystal to 15.64 Å³ per atom.", "Band gap (B3LYP): not settled. The run ends with no gap, but an unscreened hybrid keeps a slight overlap of bands that its start had, so a gap of a few tenths of an eV isn't ruled out."]}, "run_times": {"this_calculation": ["r²SCAN single point, 6 runs (12 atoms): from 3 s (54 k-points) to 6 s (432 k-points) on 4 vCPUs (AMD EPYC), summing to 29 s.", "r²SCAN relaxation (12 atoms, 250 k-points, 5 steps): 5 s on 16 vCPUs (AMD EPYC).", "B3LYP relaxation (12 atoms, 54 k-points, 4 steps): 95 s on 16 vCPUs (AMD EPYC).", "Together these used 29 vCPU-minutes."]}}